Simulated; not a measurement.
{"formula": "La2NiRuO6", "space_group": "R-3", "property": "effective masses", "method": {"name": "r²SCAN+U without spin–orbit coupling or phonons, as the bare bands' conductivity masses, averaged over each edge's carriers at 300 K", "program": "The DFT code and BoltzTraP2 26.3.1"}, "notes": ["A carrier's mass is the harmonic mean over directions.", "The distance to the next band is the least at one k-point, among the states within 0.1 eV of the edge.", "A density-of-states mass is that of one band with both spins which would hold as many carriers.", "The moments are held in their order, which a real crystal may have lost at 300 K. Another order, even of nearly the same energy, can halve or double a heavy mass.", "These masses can depend strongly on the U, and with the same U two codes differed by a quarter in one of our tests. Real carriers in such a crystal may hop as small polarons, which are left out.", "Coordinates of k are in the reciprocal axes of the conventional cell.", "The remaining notes are on the crystal's structure and ground state.", "r²SCAN+U can choose the wrong magnetic order, or give one to a crystal that really has none.", "With a U, an order of the d orbitals can distort a crystal far more than it really does."], "caution": "Some of these results are doubtful; see the notes after them.", "structure": {"cell": {"a": 5.685, "c": 13.101}, "sites": [["La", "6c", 0, 0, 0.2512], ["Ni", "3a", 0, 0, 0], ["Ru", "3b", 0, 0, 0.5], ["O", "18f", 0.0038, 0.4223, 0.2484]], "relaxed_in": "r²SCAN+U (U = 2.4 eV on Ni)", "starting_structure": "a calculated one from the Alexandria database"}, "values": {"electron_mass_mₑ": 2.0, "electron_masses_by_direction_mₑ": {"in the ab plane": 2.1, "along c": 1.8}, "electron_density_of_states_mass_mₑ": 2.4, "effective_density_of_conduction_states_at_300_K_per_cm3": 9.2e+19, "conduction_bottom_at": "zone-boundary point k = (0.5, 0, 0.5)", "distance_to_the_next_conduction_band_of_its_spin_eV": 0.24, "distance_to_the_conduction_bottom_of_the_other_spin_eV": 1.29, "hole_mass_mₑ": 7.7, "hole_masses_by_direction_mₑ": {"in the ab plane": 14, "along c": 4.0}, "hole_density_of_states_mass_mₑ": 9.7, "effective_density_of_valence_states_at_300_K_per_cm3": 7.6e+20, "valence_top_at": "near k = (0.13, 0.17, 1.47)", "distance_to_the_next_valence_band_of_its_spin_eV": 1.42, "distance_to_the_valence_top_of_the_other_spin_eV": 0.42}, "ground_state": {"method": "r²SCAN+U", "program": "dft", "energy_above_hull_meV_per_atom": 10, "magnetic_order": "ferrimagnetic"}, "notes_on_the_results": {"notes": ["HSE06 puts the valence top near k = (0.75, −0.5, 0.5), so the holes' masses may differ from these.", "The gap of these bands, 0.42 eV, is well under HSE06's, 1.85, but HSE06 can overstate the gaps of such compounds, so either may be the nearer.", "The real crystal may be a metal, without these band edges.", "The remaining notes are on the crystal's structure and ground state.", "The crystal's relaxation began in space group C2/m with 10 atoms in the primitive cell, and didn't keep that symmetry, though it ended within 0.03 Å of some that it had lacked.", "The crystal lies 10 meV per atom above another structure of this formula, a measured one (COD 1530733) in space group P2_1/c.", "Against the structure on which the magnetic orders were first compared, the lowest one's relaxation strains the crystal by up to 3.3% and shifts atoms by up to 0.33 Å.", "The crystal has moments on Ru, which has no U, and in our tests on such compounds the gap in r²SCAN+U was typically a third of HSE06's.", "The ground state leaves out spin–orbit coupling, which is strong on Ru, and can change or remove the moments, and with them the order and any gap."], "on_the_method": {"known_error": "We have no test on magnets or on bands as narrow as its holes', whose masses depend strongly on the functional and the U, and whose real carriers often hop as small polarons."}}, "run_times": {"this_property": ["r²SCAN+U single point with band energies, 6 runs (10 atoms, 7×7×7 k-mesh, spin-polarised): from 14 s (bands at 1 k-point) to 28 s (bands at 320 k-points) on 16 vCPUs (AMD EPYC), summing to 2.2 min.", "BoltzTraP2, band interpolation and Boltzmann transport (10 atoms, 4 bands, 732 irreducible k-points): 19 s on 4 vCPUs (Intel Xeon).", "Together these used 37 vCPU-minutes."]}}